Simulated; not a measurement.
{"title": "S in place of Si, by its depth in H-covered Si(001)-2×1", "sort": "surface segregation", "process": "epitaxy on Si from the vapour, or its doping, pretreatment or contamination", "equation": "S (deep) + Si (shallow) → S (shallow) + Si (deep)", "surface": "H-covered Si(001)-2×1: rows of dimers, eight to a cell. Each dangling bond bears H.", "series": [{"series": "surface segregation, as the dopant changes (crystal: Si; face: (001)-2×1; cover: H)", "what_changes": "the dopant", "here": "S"}, {"series": "surface segregation, as the cover changes (dopant: S; crystal: Si; face: (001)-2×1)", "what_changes": "the cover", "here": "H"}, {"series": "surface segregation, as the crystal changes (dopant: S; face: (001)-2×1; cover: H)", "what_changes": "the crystal", "here": "Si"}, {"series": "surface segregation, as the face changes (dopant: S; crystal: Si; cover: H)", "what_changes": "the face", "here": "(001)-2×1"}, {"series": "surface segregation, as the strain changes (dopant: S; crystal: Si; face: (001)-2×1; cover: H)", "what_changes": "the strain", "here": "none"}], "method": {"slab": "The slab has 14 atomic layers, and was built at the bulk's r²SCAN+rVV10 lattice constants. Its lowest two layers are held, as is the underside's ending of H. The top's reconstruction and cover were chosen, and weren't tested against others. The dopant was relaxed from the lattice's sites, and from those with four neighbours in the lattice also with one bond stretched. No other form, such as an interstitial, was searched for. For this record DFT relaxed all but the 64 held atoms of the slab's 272 (Si₂₂₃H₄₈S), in a periodic cell of 15.37 by 15.37 Å at 90° (2.36 nm²) that is 32.5 Å high.", "dft": "Plane-wave PAW DFT in our DFT code, with a cutoff of 510 eV (around which the plane waves fade out), the single k-point (0.25, 0.25), Gaussian smearing of 0.02 eV and a dipole correction. Each gas is one molecule in a box, at the same cutoff. Structures were converged on r²SCAN+rVV10's own forces, to 0.03 eV/Å unless a doubt says otherwise, by our optimiser, in which a learned potential only chooses the next point. Each energy is then a single point with a search for lower electronic states, magnetic ones included. The values in HSE06-D3(BJ), rev-vdW-DF2 and RPBE are such single points on r²SCAN+rVV10's structures, and not those methods' own minima or saddles. RPBE has no dispersion term, so can put a state that dispersion binds, as it does a large adsorbed molecule, far too high.", "search": "Each slab was relaxed by DFT from the built lattice, with no search for rebuilt forms, so a lower form may exist."}, "known_errors": ["This sort of step missed our check against measurements. Against 6 measured segregation enthalpies on Si(001) and Ge(001), r²SCAN+rVV10 was off by 0.29 eV on average (53% of their mean size), and too low in 4. On the same structures the error was 0.30 eV (53%) in HSE06-D3(BJ), 0.26 eV (47%) in rev-vdW-DF2, 0.28 eV (51%) in RPBE. Of 9 differences over 0.3 eV between those cases, r²SCAN+rVV10 had the right sign in 8, and was off by 0.39 eV (72%) on average. The references are all one laboratory's, from growth that may not have reached equilibrium, and no compound was checked.", "On our structures, mostly of non-metals, VASP's single points repeated 133 of r²SCAN+rVV10's barriers to 0.008 eV on average (1% of their mean size), and 159 reaction energies to 0.012 eV (1%). A finer k-mesh moved such values by under 0.01 eV on average (under 1%), and by 0.17 eV at most.", "Segregation energies can depend more on the k-mesh than that average, where the dopant gives a carrier. A dopant can also give its carrier to the surface's own states, and its energy then needn't have levelled off by the deep reference's layer.", "Energies are electronic ones, extrapolated to no smearing, with no zero-point, thermal or entropy terms and no spin–orbit coupling. They hold for this slab and coverage, and the slab's size wasn't varied for this case."], "doubts": ["Some of these results are doubtful; see the notes after them."], "values": [{"quantity": "segregation energy to the top atomic layer", "definition": "The neutral slab's energy with the S atom there, less that with it in the ninth atomic layer, so it's negative where the shallower site is favoured. There is one S atom to 236 Å² of the face, so neither state is the dilute bulk's. In a covered site the S atom starts bonded to that site's H.", "eV": {"r²SCAN+rVV10": -0.55, "HSE06-D3(BJ)": -0.81, "rev-vdW-DF2": -0.47, "RPBE": -0.48}, "agreement": "The slab's 3 methods with dispersion agree on the sign, and span 0.34 eV, or 62% of r²SCAN+rVV10's value. RPBE, without dispersion, has the same sign as r²SCAN+rVV10."}, {"quantity": "segregation energy to the second atomic layer", "definition": "As for the value before, at this site.", "eV": {"r²SCAN+rVV10": -0.23, "HSE06-D3(BJ)": -0.38, "rev-vdW-DF2": -0.18, "RPBE": -0.21}, "agreement": "The slab's 3 methods with dispersion agree on the sign, and span 0.20 eV, or 87% of r²SCAN+rVV10's value. RPBE, without dispersion, has the same sign as r²SCAN+rVV10."}, {"quantity": "segregation energy to the third atomic layer (between the dimer rows)", "definition": "As for the value before, at this site.", "eV": {"r²SCAN+rVV10": 0.16, "HSE06-D3(BJ)": 0.01, "rev-vdW-DF2": 0.16, "RPBE": 0.12}, "agreement": "The slab's 3 methods with dispersion agree on the sign, and span 0.15 eV, or 94% of r²SCAN+rVV10's value. RPBE, without dispersion, has the same sign as r²SCAN+rVV10."}, {"quantity": "segregation energy to the third atomic layer (under a dimer row)", "definition": "As for the value before, at this site.", "eV": {"r²SCAN+rVV10": -0.4, "HSE06-D3(BJ)": -0.55, "rev-vdW-DF2": -0.34, "RPBE": -0.37}, "agreement": "The slab's 3 methods with dispersion agree on the sign, and span 0.21 eV, or 53% of r²SCAN+rVV10's value. RPBE, without dispersion, has the same sign as r²SCAN+rVV10."}, {"quantity": "segregation energy to the fourth atomic layer (between the dimer rows)", "definition": "As for the value before, at this site.", "eV": {"r²SCAN+rVV10": 0.09, "HSE06-D3(BJ)": 0.12, "rev-vdW-DF2": 0.06, "RPBE": 0.03}, "agreement": "The slab's 3 methods with dispersion agree on the sign, and span 0.06 eV."}, {"quantity": "segregation energy to the fourth atomic layer (under a dimer row)", "definition": "As for the value before, at this site.", "eV": {"r²SCAN+rVV10": 0.03, "HSE06-D3(BJ)": -0.02, "rev-vdW-DF2": 0.04, "RPBE": 0.05}, "agreement": "The slab's 3 methods with dispersion lie on both sides of zero, and span 0.06 eV."}, {"quantity": "segregation energy to the sixth atomic layer", "definition": "As for the value before, at this site.", "eV": {"r²SCAN+rVV10": -0.01, "HSE06-D3(BJ)": -0.03, "rev-vdW-DF2": 0.0, "RPBE": -0.01}, "agreement": "The slab's 3 methods with dispersion span 0.03 eV."}, {"quantity": "segregation energy to the top atomic layer, with that site's H gone to the gas as ½ H₂", "definition": "The energy of the slab with a bare S atom in its top layer and of half a H₂ molecule, less that of the wholly covered slab with the S atom in the ninth atomic layer.", "eV": {"r²SCAN+rVV10": -1.24, "HSE06-D3(BJ)": -1.38, "rev-vdW-DF2": -1.08, "RPBE": -1.21}, "agreement": "The slab's 3 methods with dispersion agree on the sign, and span 0.30 eV, or 24% of r²SCAN+rVV10's value. RPBE, without dispersion, has the same sign as r²SCAN+rVV10."}], "notes": ["HSE06-D3(BJ)'s values are less sure, since the program warned of the state “S in the second atomic layer” and the state “S in the top atomic layer, without that site's H” (dispersion reference change, gap may close)."], "states": {"about": "All of these are r²SCAN+rVV10's, unless a key names another method. An atom's number is its place in the cell, and a bonded neighbour is any atom within about 1.3 times the sum of the covalent radii, which at a saddle can be a mere contact. Bader's charges are left out where their basins were doubtful, and on a slab with covalent bonds between like atoms, where their signs can mislead. Löwdin's are on another scale, and are too positive by the electrons that their orbitals miss, as their mean shows. Atoms' moments are Hirshfeld's. A slab's gap and edges are those of the whole thin slab at its k-points, surface states and underside included, so they aren't the material's own. Those points omit Γ, so they can overstate even the slab's gap, and serve only to compare states. Where a molecule has no bound empty level, its LUMO is a state of its box. The dipole is the whole cell's, and is positive where its positive end is on top.", "each": [{"state": "S in the top atomic layer", "formula": "Si₂₂₃H₄₈S", "forms_relaxed_by_dft": 1, "bonded_neighbours_Å": {"S11": "H271 1.38, Si27 2.32, Si23 2.32"}, "loewdin_charges_e": {"S11": 0.06, "mean of all atoms": 0.04}, "gap_eV": {"r²SCAN+rVV10": 1.06, "HSE06-D3(BJ)": 1.42}, "band_edges_from_the_vacuum_eV": {"r²SCAN+rVV10": {"highest_filled": -4.8, "lowest_empty": -3.75}, "HSE06-D3(BJ)": {"highest_filled": -4.98, "lowest_empty": -3.56}}, "dipole_e_Å": 0.11, "positions_Å": "S11 7.56 7.69 24.48; Si23 7.77 5.76 23.19; Si27 7.77 9.61 23.19; H271 6.19 7.69 24.37"}, {"state": "S in the second atomic layer", "formula": "Si₂₂₃H₄₈S", "forms_relaxed_by_dft": 2, "bonded_neighbours_Å": {"S23": "Si39 2.28, Si11 2.33, Si7 2.33"}, "loewdin_charges_e": {"S23": -0.07, "mean of all atoms": 0.04}, "gap_eV": {"r²SCAN+rVV10": 0.38, "HSE06-D3(BJ)": 0.58}, "band_edges_from_the_vacuum_eV": {"r²SCAN+rVV10": {"highest_filled": -3.94, "lowest_empty": -3.55}, "HSE06-D3(BJ)": {"highest_filled": -3.93, "lowest_empty": -3.35}}, "dipole_e_Å": 0.39, "positions_Å": "Si7 8.65 3.82 24.55; Si11 8.65 7.71 24.54; S23 8.05 5.76 23.40; Si39 9.73 5.76 21.86"}, {"state": "S in the third atomic layer (between the dimer rows)", "formula": "Si₂₂₃H₄₈S", "forms_relaxed_by_dft": 2, "bonded_neighbours_Å": {"S38": "Si22 2.30, Si54 2.32, Si58 2.33"}, "loewdin_charges_e": {"S38": -0.07, "mean of all atoms": 0.04}, "gap_eV": {"r²SCAN+rVV10": 0.48, "HSE06-D3(BJ)": 0.72}, "band_edges_from_the_vacuum_eV": {"r²SCAN+rVV10": {"highest_filled": -4.27, "lowest_empty": -3.79}, "HSE06-D3(BJ)": {"highest_filled": -4.34, "lowest_empty": -3.62}}, "dipole_e_Å": 0.08, "positions_Å": "Si22 3.65 5.77 23.09; S38 5.55 5.77 21.79; Si54 5.70 3.80 20.55; Si58 5.70 7.73 20.55"}, {"state": "S in the third atomic layer (under a dimer row)", "formula": "Si₂₂₃H₄₈S", "forms_relaxed_by_dft": 2, "bonded_neighbours_Å": {"S39": "Si24 2.26, Si59 2.29, Si55 2.29"}, "loewdin_charges_e": {"S39": -0.09, "mean of all atoms": 0.04}, "gap_eV": {"r²SCAN+rVV10": 0.75, "HSE06-D3(BJ)": 1.05}, "band_edges_from_the_vacuum_eV": {"r²SCAN+rVV10": {"highest_filled": -4.63, "lowest_empty": -3.88}, "HSE06-D3(BJ)": {"highest_filled": -4.75, "lowest_empty": -3.7}}, "dipole_e_Å": -0.06, "positions_Å": "Si24 11.33 5.77 23.11; S39 9.62 5.77 21.64; Si55 9.64 3.85 20.39; Si59 9.64 7.68 20.39"}, {"state": "S in the fourth atomic layer (between the dimer rows)", "formula": "Si₂₂₃H₄₈S", "forms_relaxed_by_dft": 2, "bonded_neighbours_Å": {"S58": "Si74 2.48, Si75 2.48, Si42 2.50, Si38 2.51"}, "loewdin_charges_e": {"S58": -0.13, "mean of all atoms": 0.04}, "gap_eV": {"r²SCAN+rVV10": 0.4, "HSE06-D3(BJ)": 0.57}, "band_edges_from_the_vacuum_eV": {"r²SCAN+rVV10": {"highest_filled": -4.02, "lowest_empty": -3.63}, "HSE06-D3(BJ)": {"highest_filled": -4.01, "lowest_empty": -3.44}}, "dipole_e_Å": 0.28, "positions_Å": "Si38 5.76 5.67 22.16; Si42 5.76 9.69 22.15; S58 5.76 7.69 20.66; Si74 3.82 7.69 19.11; Si75 7.71 7.69 19.11"}, {"state": "S in the fourth atomic layer (under a dimer row)", "formula": "Si₂₂₃H₄₈S", "forms_relaxed_by_dft": 2, "bonded_neighbours_Å": {"S59": "Si43 2.38, Si39 2.39, Si76 2.47, Si75 2.48"}, "loewdin_charges_e": {"S59": -0.09, "mean of all atoms": 0.04}, "gap_eV": {"r²SCAN+rVV10": 0.29, "HSE06-D3(BJ)": 0.44}, "band_edges_from_the_vacuum_eV": {"r²SCAN+rVV10": {"highest_filled": -3.88, "lowest_empty": -3.59}, "HSE06-D3(BJ)": {"highest_filled": -3.84, "lowest_empty": -3.4}}, "dipole_e_Å": 0.35, "positions_Å": "Si39 9.61 5.70 21.78; Si43 9.61 9.66 21.78; S59 9.61 7.69 20.45; Si75 7.51 7.69 19.15; Si76 11.71 7.69 19.15"}, {"state": "S in the sixth atomic layer", "formula": "Si₂₂₃H₄₈S", "forms_relaxed_by_dft": 2, "bonded_neighbours_Å": {"S87": "Si102 2.37, Si71 2.41, Si75 2.42, Si103 2.66"}, "loewdin_charges_e": {"S87": -0.11, "mean of all atoms": 0.04}, "gap_eV": {"r²SCAN+rVV10": 0.36, "HSE06-D3(BJ)": 0.52}, "band_edges_from_the_vacuum_eV": {"r²SCAN+rVV10": {"highest_filled": -4.0, "lowest_empty": -3.64}, "HSE06-D3(BJ)": {"highest_filled": -3.96, "lowest_empty": -3.44}}, "dipole_e_Å": 0.27, "positions_Å": "Si71 7.58 3.78 19.25; Si75 7.58 7.75 19.26; S87 7.59 5.77 17.88; Si102 5.70 5.77 16.46; Si103 9.77 5.76 16.37"}, {"state": "S in the ninth atomic layer", "formula": "Si₂₂₃H₄₈S", "forms_relaxed_by_dft": 2, "bonded_neighbours_Å": {"S139": "Si122 2.41, Si151 2.44, Si155 2.44, Si123 2.55"}, "loewdin_charges_e": {"S139": -0.11, "mean of all atoms": 0.04}, "gap_eV": {"r²SCAN+rVV10": 0.37, "HSE06-D3(BJ)": 0.52}, "band_edges_from_the_vacuum_eV": {"r²SCAN+rVV10": {"highest_filled": -4.04, "lowest_empty": -3.67}, "HSE06-D3(BJ)": {"highest_filled": -3.99, "lowest_empty": -3.47}}, "dipole_e_Å": 0.16, "positions_Å": "Si122 5.71 7.69 15.13; Si123 9.75 7.68 15.24; S139 7.69 7.69 13.74; Si151 7.68 5.69 12.34; Si155 7.68 9.69 12.34"}, {"state": "S in the top atomic layer, without that site's H", "formula": "Si₂₂₃H₄₇S", "forms_relaxed_by_dft": 1, "bonded_neighbours_Å": {"S11": "Si12 2.29, Si23 2.32, Si27 2.36"}, "loewdin_charges_e": {"S11": -0.16, "mean of all atoms": 0.04}, "moments_muB": {"cell": 1.0, "Si27": 0.11}, "gap_eV": {"r²SCAN+rVV10": 0.13, "HSE06-D3(BJ)": 0.26}, "band_edges_from_the_vacuum_eV": {"r²SCAN+rVV10": {"highest_filled": -3.74, "lowest_empty": -3.61}, "HSE06-D3(BJ)": {"highest_filled": -3.69, "lowest_empty": -3.44}}, "dipole_e_Å": 0.32, "positions_Å": "S11 8.40 7.67 24.34; Si12 10.69 7.68 24.37; Si23 7.86 5.72 23.19; Si27 7.84 9.66 23.20"}, {"state": "H₂ in the gas", "formula": "H₂", "bonded_neighbours_Å": {"H1": "H2 0.74"}, "loewdin_charges_e": {"H1": 0.04, "mean of all atoms": 0.04}, "homo_lumo_gap_eV": {"r²SCAN+rVV10": 10.91, "HSE06-D3(BJ)": 11.48}}]}, "notes_on_the_results": {"doubts": ["As DFT relaxed the state “S in the top atomic layer”, S11–Si12 parted.", "The slab is bonded otherwise in the state “S in the top atomic layer” than in “S in the ninth atomic layer” (S11–Si12 parted), so the energy between them includes that rebuilding.", "The slab is bonded otherwise in the state “S in the third atomic layer (under a dimer row)” than in “S in the ninth atomic layer” (Si23–S39 parted), so the energy between them includes that rebuilding.", "In the state “S in the second atomic layer”, S23–Si38 has opened to 2.87 Å, so the dopant doesn't have all of that site's bonds."]}, "run_times": ["r²SCAN+rVV10 relaxation in our DFT code, with the learned potential PET-MAD choosing the steps, 15 runs (272 atoms): 116 to 815 s each on 16 vCPUs (AMD EPYC, Intel Xeon).", "r²SCAN+rVV10 single point in our DFT code, with a search for lower electronic states, 12 runs (271 to 272 atoms): 200 to 1,628 s each on 16 vCPUs (AMD EPYC, Intel Xeon, Intel Xeon 6975P-C).", "a run of our DFT code that needed more memory, 5 runs (271 to 272 atoms): 319 to 2,709 s each on 16 vCPUs (AMD EPYC, Intel Xeon, Intel Xeon 6975P-C).", "r²SCAN+rVV10 single point in our DFT code, with a search for lower electronic states, 4 runs (272 atoms): 462 to 667 s each on 32 vCPUs (AMD EPYC, AMD EPYC 9755).", "r²SCAN+rVV10 relaxation in our DFT code, with the learned potential PET-MAD choosing the steps (271 atoms): 595 s on 32 vCPUs (Intel Xeon).", "r²SCAN+rVV10 relaxation of a molecule in our DFT code, with the learned potential PET-MAD choosing the steps (2 atoms): 15 s on 8 vCPUs (AMD EPYC).", "r²SCAN+rVV10 single point of a molecule in our DFT code, with a search for lower electronic states (2 atoms): 18 s on 8 vCPUs (AMD EPYC).", "rev-vdW-DF2 single point in our DFT code, with a search for lower electronic states, 9 runs (271 to 272 atoms): 153 to 1,050 s each on 16 vCPUs (AMD EPYC, Intel Xeon, Intel Xeon 6975P-C, Intel Xeon Platinum 8488C).", "RPBE single point in our DFT code, with a search for lower electronic states, 9 runs (271 to 272 atoms): 165 to 1,566 s each on 16 vCPUs (AMD EPYC, Intel Xeon).", "HSE06-D3(BJ) single point in our DFT code, with a search for lower electronic states, 9 runs (271 to 272 atoms): 36 to 43 s each on one H100.", "rev-vdW-DF2 single point of a molecule in our DFT code, with a search for lower electronic states (2 atoms): 9 s on 8 vCPUs (AMD EPYC).", "RPBE single point of a molecule in our DFT code, with a search for lower electronic states (2 atoms): 6 s on 8 vCPUs (AMD EPYC).", "HSE06-D3(BJ) single point of a molecule in our DFT code, with a search for lower electronic states (2 atoms): 9 s on 8 vCPUs (AMD EPYC).", "ωB97M-V single point of a molecule in our DFT code, with a search for lower electronic states (2 atoms): 22 s on 8 vCPUs (AMD EPYC)."]}